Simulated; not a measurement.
{"formula": "Lu5Si3", "space_group": "P6_3/mcm", "property": "relaxed structure and ground state", "method": {"name": "rev-vdW-DF2", "program": "VASP 6.6.1", "in_general": "The crystal is relaxed with density functional theory in VASP, a plane-wave PAW code, using rev-vdW-DF2, a nonlocal van der Waals functional, with spin. DFT starts from a learned potential's guess (PET-MAD or PET-OMat) where that lies near the starting structure, and from the starting structure too where the guess goes far. A few collinear magnetic orders are tried wherever a moment survives, and the relaxation keeps the starting symmetry unless such an order lowers it. All this is at 0 K, for perfectly ordered crystals, without zero-point energy, spin–orbit coupling or a Hubbard U. VASP gives the energies, forces and stresses, and our own optimiser moves the atoms and the cell, with the stress corrected for the finite cutoff."}, "values": {"volume_Å3_per_atom": 22.06, "density_g_per_cm3": 9.02, "formation_energy_eV_per_atom": -0.704, "band_gap_eV": 0.0, "magnetic_order": "none"}, "structure": {"cell": {"a": 8.174, "c": 6.1}, "sites": [["Lu", "4d", "1/3", "2/3", 0], ["Lu", "6g", 0.2412, 0, 0.25], ["Si", "6g", 0.605, 0, 0.25]], "relaxed_in": "rev-vdW-DF2", "starting_structure": "a measured one from the Crystallography Open Database", "before_relaxation": {"space_group": "P6_3/mcm", "cell": {"a": 8.2, "c": 6.142}, "sites": [["Lu", "4d", "1/3", "2/3", 0], ["Lu", "6g", 0.2412, 0, 0.25], ["Si", "6g", 0.6045, 0, 0.25]]}}, "measured": ["Measured at an unlisted temperature: a = 8.200 Å and c = 6.142 Å (Zeitschrift für Naturforschung B 59, 969, 2004; COD 7222809). The relaxed volume is 1.3% smaller. In the measured cell, the relaxed fractional coordinates put every atom within 0.01 Å of its measured place."], "notes_on_the_results": {"notes": ["Relaxed Lu₅Si₃: space group P6_3/mcm, 16 atoms in the primitive cell, 22.06 Å³ per atom, 9.02 g/cm³", "Neighbours: Lu1 has 6 Si at 2.94 Å and 8 Lu (2 at 3.05 and 6 at 3.52 Å). Lu2 has 5 Si (2 at 2.82, 1 at 2.97 and 2 at 3.30 Å) and 10 Lu (2 at 3.42, 4 at 3.52 and 4 at 3.63 Å). Si has 9 Lu at 2.82 to 3.30 Å. The shortest Si–Si distance is 3.50 Å.", "Formation energy: −0.704 eV per atom, from hcp Lu (space group P6_3/mmc) and Si (space group Fd-3m).", "Magnetism: no moments. No lower state came from starting with parallel spins.", "Band gap (rev-vdW-DF2): none, so it is a metal. The density of states at the Fermi level, averaged over about 0.1 eV, is 0.51 per eV per atom."]}, "run_times": {"this_calculation": ["The learned potential PET-MAD, first guess at the structure, which DFT may not use (16 atoms): 11 s on 4 vCPUs (AMD EPYC).", "VASP, rev-vdW-DF2 single point, 4 runs (16 atoms): from 92 s (96 k-points, light settings) to 3.8 min (175 k-points) on 32 vCPUs, summing to 9.8 min.", "The learned potential PET-OMat, finite-difference Hessian to precondition DFT's relaxation (16 atoms): 12 s on 4 vCPUs (AMD EPYC).", "VASP, rev-vdW-DF2 relaxation (16 atoms, 80 k-points, 4 steps): 7.9 min on 32 vCPUs (Intel Xeon).", "VASP, rev-vdW-DF2 single point with band energies (16 atoms, 175 k-points, bands at 64 k-points): 4.2 min on 32 vCPUs (Intel Xeon).", "Together these used 12 vCPU-hours."]}}